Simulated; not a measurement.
{"formula": "NbVTe4", "space_group": "P2/m", "property": "electric field gradients and quadrupole couplings", "method": {"name": "r²SCAN+rVV10", "program": "dft", "known_error": "In our tests on 74 crystals, none a known magnet or with a U, 83 quadrupole couplings lay typically 10% from the measured ones, but small ones can be far off, and in four salts with nearly degenerate d orbitals Fe's Mössbauer splittings were mostly 1.6 to 3 times too large."}, "notes": ["The gradients are for atoms at rest. Vzz is the tensor's principal value of largest size. A coupling is the size of eQVzz/h, for the isotope's tabulated quadrupole moment Q (Stone, IAEA, INDC(NDS)-0833, 2021). A site's number counts its element's sites in the structure's order.", "Spin–orbit coupling is left out, which can move the gradients at and beside Te. In our tests it moved some heavy elements' by next to nothing, and Bi's in Bi₂Se₃ by over half.", "The gradients are those of the magnetic state, whose order, uneven filling of the orbitals or slight distortion can give a site a gradient or an asymmetry that the structure's symmetry forbids. Where it makes a site's atoms differ, the largest is given. An NQR line leaves out the hyperfine field of that order, which would split it.", "The remaining notes are on the crystal's structure and ground state.", "r²SCAN+rVV10 can give a metal moments that are too large, or that the real one lacks, and can choose the wrong order."], "caution": "Some of these results are doubtful; see the notes after them.", "structure": {"cell": {"a": 6.394, "b": 7.294, "c": 8.26, "beta": 121.65}, "sites": [["Nb", "1a", 0, 0, 0], ["Nb", "1b", 0, 0.5, 0], ["V", "2j", 0.5, 0.2706, 0], ["Te", "2m", 0.4934, 0, 0.7599], ["Te", "2n", 0.4911, 0.5, 0.7408], ["Te", "4o", 0.0025, 0.251, 0.7452]], "relaxed_in": "r²SCAN+rVV10", "starting_structure": "a calculated one from the Alexandria database"}, "values": {"sites": {"Nb1": {"Vzz_1e21_V_per_m2": -7.31, "asymmetry": 0.07, "Vzz_axis": "at 62° to its shortest bond (to Te)", "isotope": "93Nb", "quadrupole_coupling_size_MHz": 56.5, "highest_NQR_line_MHz": 9.42}, "Nb2": {"Vzz_1e21_V_per_m2": -9.25, "asymmetry": 0.09, "Vzz_axis": "at 45° to its shortest bond (to Te)", "isotope": "93Nb", "quadrupole_coupling_size_MHz": 71.6, "highest_NQR_line_MHz": 11.9}, "V": {"Vzz_1e21_V_per_m2": -3.71, "asymmetry": 0.32, "isotope": "51V", "quadrupole_coupling_size_MHz": 4.67, "highest_NQR_line_MHz": 0.99}, "Te1": {"Vzz_1e21_V_per_m2": -16.3, "asymmetry": 0.09}, "Te2": {"Vzz_1e21_V_per_m2": -14.8, "asymmetry": 0.23}, "Te3": {"Vzz_1e21_V_per_m2": -19.5, "asymmetry": 0.25}}}, "ground_state": {"method": "r²SCAN+rVV10", "program": "dft", "energy_above_hull_meV_per_atom": 62, "magnetic_order": "antiferromagnetic", "kind_of_order_is_decided_in_this_method": false}, "notes_on_the_results": {"notes": ["By Löwdin's projections, Nb1's d orbitals hold 4.22 electrons, and dxy + dx²−y² − (dxz + dyz)/2 − dz² is −0.16, with z along the axis of Vzz; Nb2's d orbitals hold 4.29 electrons, and dxy + dx²−y² − (dxz + dyz)/2 − dz² is −0.24, with z along the axis of Vzz. These counts move charge from anions to cations, so they compare only between sites with like neighbours, and to about 0.03 electron. A positive imbalance makes Vzz more positive, but uneven p orbitals, which aren't counted, often outweigh it.", "At V, Te1, Te2 and Te3, a coarser mesh of k-points may change the gradient by up to a quarter, or by 0.04 × 10²¹ V/m² where it is small.", "The remaining notes are on the crystal's structure and ground state.", "The crystal's relaxation began in space group P2/m with 6 atoms in the primitive cell, and didn't keep that symmetry.", "The magnetic order is undecided, since the lowest states are too close to rank with confidence.", "The pattern of the opposed spins is in doubt, since the order that was lowest in rougher runs seems to lack a change of structure by which the ground state gained.", "Against the structure on which the magnetic orders were first compared, the lowest one's relaxation shifts atoms by up to 0.15 Å."]}, "run_times": {"this_property": ["r²SCAN+rVV10 single point with electric field gradients, 2 runs (24 atoms, spin-polarised): 78 s (144 k-points) and 2.6 min (288 k-points) on 16 vCPUs (AMD EPYC).", "r²SCAN+rVV10 single point (24 atoms, 144 k-points, spin-polarised): 2.0 min on 16 vCPUs (AMD EPYC).", "Together these used 94 vCPU-minutes."]}}